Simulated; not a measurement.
{"formula": "SiO2", "space_group": "P3_221", "property": "a dopant's or impurity's charge states, levels and formation energy", "of": {"defect": "Pd on Si's site"}, "series": ["Guests on Si's site in SiO2 (P3_221)", "Pd on Si's site in different crystals"], "results": {"r²SCAN": {"method": {"name": "r²SCAN supercell at one k-point, searched from several starting structures in PBEsol, with more supplied afterwards, corrected for its size, and set against HSE06's band edges, with the energies of the states that are stable or nearly so from a larger supercell of 162 atoms", "program": "VASP 6.6.1 for the supercells and the alignment of the band edges, and our DFT code for the host's permittivities, gap in HSE06 and competing phases, with our own scripts for the search, the relaxations and the size correction", "known_error": "As it's run here, against 33 measured levels of 4d and 5d metals on a site (21 in Si or Ge), this method was 0.18 eV off on average, or 14% of the gap (35% at worst), and mostly too high, where guessing mid-gap is 26% off. Any that it didn't find in the gap (5) count as at its edge. That passed our mark. The tests of the method as it's run here weren't blind: the calculation, and our rules for which values count, were refined after results on those cases had been seen, though nothing was fitted to them. Formation energies were checked only for 8 interstitial 3d metals in Si, and were 0.43 eV (16%) from measured ones on average, and mostly too low.", "formation_energies": "They are VASP's, all lowered by 0.14 eV, which is our DFT code's difference from it on single points at a charge of −1, each with its own elements. That is because VASP's PAW files here are lighter."}, "values": {"host_band_gap_in_HSE06_eV": 7.79, "stable_charges": [1, 0, -1, -2, -3, -4], "further_charges_may_be_stable": true, "transition_levels": [{"charges": "+1/0", "above_valence_band_eV": 1.32, "below_conduction_band_eV": 6.47}, {"charges": "0/-1", "above_valence_band_eV": 3.14, "below_conduction_band_eV": 4.65}, {"charges": "-1/-2", "above_valence_band_eV": 5.41, "below_conduction_band_eV": 2.38}, {"charges": "-2/-3", "above_valence_band_eV": 7.39, "below_conduction_band_eV": 0.41}, {"charges": "-3/-4", "above_valence_band_eV": 7.39, "below_conduction_band_eV": 0.41}], "formation_energy_with_fermi_level_at_valence_band_top_eV": {"+1": 3.47, "0": 4.79, "-1": 7.93, "-2": 13.34, "-3": 20.73, "-4": 28.12}, "formation_energy_with_fermi_level_in_mid_gap_eV": 4.03, "growth_for_these_energies": {"favours_the_defect": "most", "chemical_potentials_from_elements_at_0_K_eV": {"Pd": -0.08, "Si": -6.86}, "in_equilibrium_with": ["O₂ gas at 1000 K and 1 bar", "solid PdO from the Materials Project"]}, "unpaired_electrons": {"+1": null, "0": 2, "-1": 1, "-2": 0, "-3": 1, "-4": 0}, "capture_of_a_carrier": {"charge_before": 0, "captures": "electron", "zero_phonon_line_eV": 4.65, "relaxation_energy_eV": 0.96, "mean_phonon_energy_meV": 95, "huang_rhys_factor": null, "classical_barrier_to_nonradiative_capture_eV": 3.53, "emission_peak_if_radiative_eV": 3.69, "emission_width_at_300_K_eV": 0.73}}, "bader_charges": {"method": "Bader's partition of r²SCAN's density in our DFT code, on VASP's structures and spins, in units of e. They are usually much smaller than formal charges.", "by_the_cell's_charge": {"+2": {"guest": 1.65, "atom_that_it_replaces": 3.37, "nearest_neighbours": [{"element": "O", "count": 4, "mean_charge": -0.99, "in_the_perfect_crystal": -1.68}]}, "+1": {"guest": 1.57, "atom_that_it_replaces": 3.37, "nearest_neighbours": [{"element": "O", "count": 4, "mean_charge": -1.08, "in_the_perfect_crystal": -1.68}]}, "0": {"guest": 1.49, "atom_that_it_replaces": 3.37, "nearest_neighbours": [{"element": "O", "count": 4, "mean_charge": -1.22, "in_the_perfect_crystal": -1.68}]}, "−1": {"guest": 1.32, "atom_that_it_replaces": 3.37, "nearest_neighbours": [{"element": "O", "count": 4, "mean_charge": -1.37, "in_the_perfect_crystal": -1.68}]}, "−2": {"guest": 0.92, "atom_that_it_replaces": 3.37, "nearest_neighbours": [{"element": "O", "count": 4, "mean_charge": -1.45, "in_the_perfect_crystal": -1.68}]}, "−3": {"guest": 0.54, "atom_that_it_replaces": 3.37, "nearest_neighbours": [{"element": "O", "count": 3, "mean_charge": -1.52, "in_the_perfect_crystal": -1.68}]}, "−4": {"guest": 0.12, "atom_that_it_replaces": 3.37, "nearest_neighbours": [{"element": "Si", "count": 1, "mean_charge": 2.84, "in_the_perfect_crystal": 3.37}, {"element": "O", "count": 3, "mean_charge": -1.52, "in_the_perfect_crystal": -1.68}]}}}, "second_code": {"method": "Our DFT code repeated the stable states in r²SCAN as single points on VASP's structures and spins, with its own PAW files and its own energies of the elements. It then searched each for a lower electronic state, with the spin free and the atoms held. The structures, the band edges, any change in a larger supercell and any hydrogen-like estimate are taken from the first calculation, so those aren't checked.", "levels_above_valence_band": {"(+1/0)": {"VASP_eV": 1.32, "dft_eV": 1.27, "difference_as_percent_of_the_gap": -0.7}, "(0/−1)": {"VASP_eV": 3.14, "dft_eV": 3.12, "difference_as_percent_of_the_gap": -0.2}, "(−1/−2)": {"VASP_eV": 5.41, "dft_eV": 5.42, "difference_as_percent_of_the_gap": 0.1}, "(−2/−3)": {"VASP_eV": 7.39, "dft_eV": 7.34, "difference_as_percent_of_the_gap": -0.6}, "(−3/−4)": {"VASP_eV": 7.39, "dft_eV": 7.48, "difference_as_percent_of_the_gap": 1.2}}, "formation_energy_from_the_elements_in_mid_gap": {"VASP_eV": 10.96, "dft_eV": 10.81, "difference_as_percent": -1.3}, "search_by_charge": {"+2": "It found no state more than 0.05 eV lower.", "+1": "It found no state more than 0.05 eV lower.", "0": "It found no state more than 0.05 eV lower.", "−1": "It found no state more than 0.05 eV lower.", "−2": "It found no state more than 0.05 eV lower.", "−3": "It found no state more than 0.05 eV lower.", "−4": "It found no state more than 0.05 eV lower."}}, "g0w0": {"method": "Our DFT code ran G₀W₀ from r²SCAN, without spin–orbit coupling, on the host's own cell, with a k-mesh of 3×3×3, and on the defect's closed shells, with the supercell's 72 sites and one k-point. A closed shell's quasiparticle gives the level with the atoms held, and our own code corrects that for the cell's size, taking its charge as a point. VASP's energy of the relaxation that follows is added where an electron leaves, and subtracted where one arrives. A level that takes several electrons at once is the mean of its steps. These levels weren't converged in the cell's size or checked against measurements, and a d or f level can depend strongly on the functional from which G₀W₀ starts.", "host's_gap_eV": 9.7, "levels": {"(−1/−2)": {"r²SCAN's_level_as_percent_of_HSE06's_gap": 69, "G₀W₀'s_level_above_its_valence_band_eV": 6.54, "as_percent_of_its_gap": 67, "steps": [{"from_charge": -2, "to_charge": -1, "G₀W₀'s_level_with_the_atoms_held_eV": 5.26, "r²SCAN's_relaxation_energy_eV": 1.34, "change_in_a_larger_supercell_eV": -0.05}]}, "(−2/−3)": {"r²SCAN's_level_as_percent_of_HSE06's_gap": 95, "G₀W₀'s_level_above_its_valence_band_eV": 8.35, "as_percent_of_its_gap": 86, "steps": [{"from_charge": -2, "to_charge": -3, "G₀W₀'s_level_with_the_atoms_held_eV": 10.24, "r²SCAN's_relaxation_energy_eV": 1.58, "change_in_a_larger_supercell_eV": -0.31}]}, "(−3/−4)": {"r²SCAN's_level_as_percent_of_HSE06's_gap": 95, "G₀W₀'s_level_above_its_valence_band_eV": 8.69, "as_percent_of_its_gap": 90, "steps": [{"from_charge": -4, "to_charge": -3, "G₀W₀'s_level_with_the_atoms_held_eV": 6.12, "r²SCAN's_relaxation_energy_eV": 1.15, "change_in_a_larger_supercell_eV": 1.42}]}}}}, "HSE06": {"method": {"name": "HSE06 supercell at one k-point, with the atoms relaxed from where r²SCAN left them after a search in PBEsol, and also from where the other hybrid did, and from the structures that were supplied afterwards, and corrected for its size, with r²SCAN's changes of energy in a larger supercell of 162 atoms", "program": "Our DFT code, after the semilocal runs in VASP 6.6.1, with our own scripts for the search, the relaxations and the size correction", "known_error": "As it's run here, against 33 measured levels of 4d and 5d metals on a site (21 in Si or Ge), this method was 0.12 eV off on average, or 10% of the gap (32% at worst), and mostly too high, where guessing mid-gap is 26% off. Any that it didn't find in the gap (6) count as at its edge. That passed our mark. The tests of the method as it's run here weren't blind: the calculation, and our rules for which values count, were refined after results on those cases had been seen, though nothing was fitted to them."}, "values": {"host_band_gap_eV": 7.82, "stable_charges": [1, 0, -1, -2, -3, -4], "further_charges_may_be_stable": true, "transition_levels": [{"charges": "+1/0", "above_valence_band_eV": 0.82, "below_conduction_band_eV": 7.01}, {"charges": "0/-1", "above_valence_band_eV": 2.74, "below_conduction_band_eV": 5.08}, {"charges": "-1/-2", "above_valence_band_eV": 5.25, "below_conduction_band_eV": 2.58}, {"charges": "-2/-3", "above_valence_band_eV": 7.26, "below_conduction_band_eV": 0.57}, {"charges": "-3/-4", "above_valence_band_eV": 7.74, "below_conduction_band_eV": 0.09}], "capture_of_a_carrier": {"charge_before": 0, "captures": "electron", "zero_phonon_line_eV": 5.08, "relaxation_energy_eV": 1.07, "mean_phonon_energy_meV": 102, "huang_rhys_factor": null, "classical_barrier_to_nonradiative_capture_eV": 3.76, "emission_peak_if_radiative_eV": 4.01, "emission_width_at_300_K_eV": 0.79}}}, "DD-RSH-CAM": {"method": {"name": "DD-RSH-CAM supercell at one k-point, with the atoms relaxed from where r²SCAN left them after a search in PBEsol, and also from where the other hybrid did, and from the structures that were supplied afterwards, and corrected for its size, with r²SCAN's changes of energy in a larger supercell of 162 atoms", "program": "Our DFT code, after the semilocal runs in VASP 6.6.1, with our own scripts for the search, the relaxations and the size correction", "known_error": "As it's run here, against 31 measured levels of 4d and 5d metals on a site (21 in Si or Ge), this method was 0.17 eV off on average, or 13% of the gap (32% at worst), and mostly too high, where guessing mid-gap is 25% off. Any that it didn't find in the gap (6) count as at its edge. That passed our mark. It gave no value for 2 more. The tests of the method as it's run here weren't blind: the calculation, and our rules for which values count, were refined after results on those cases had been seen, though nothing was fitted to them."}, "values": {"host_band_gap_eV": 10.96, "stable_charges": [1, 0, -1, -2, -3, -4], "further_charges_may_be_stable": true, "transition_levels": [{"charges": "+1/0", "above_valence_band_eV": 2.52, "below_conduction_band_eV": 8.44}, {"charges": "0/-1", "above_valence_band_eV": 4.15, "below_conduction_band_eV": 6.81}, {"charges": "-1/-2", "above_valence_band_eV": 6.92, "below_conduction_band_eV": 4.04}, {"charges": "-2/-3", "above_valence_band_eV": 9.5, "below_conduction_band_eV": 1.47}, {"charges": "-3/-4", "above_valence_band_eV": 10.9, "below_conduction_band_eV": 0.06}], "capture_of_a_carrier": {"charge_before": 0, "captures": "electron", "zero_phonon_line_eV": 6.81, "relaxation_energy_eV": 1.26, "mean_phonon_energy_meV": 107, "huang_rhys_factor": null, "classical_barrier_to_nonradiative_capture_eV": 6.14, "emission_peak_if_radiative_eV": 5.56, "emission_width_at_300_K_eV": 0.88}}}}, "agreement": "The functionals r²SCAN, HSE06 and DD-RSH-CAM agree that this defect can turn positive (a donor level) or negative (an acceptor level), and that it is stable at a charge of +1, 0, −1, −2, −3 and −4. A level counts here however deep it is, and needn't dope the crystal. Further charges may be stable in each. Of the levels that can be compared, (+1/0) differs most: r²SCAN, HSE06 and DD-RSH-CAM put it 17%, 10% and 23% of the way up their gaps, and differ by 13% of the gap. These results aren't independent: they share the structures that were supplied, the hybrids otherwise start from r²SCAN's structures and spins, or from each other's, and try no other charge, and r²SCAN takes HSE06's band edges. At a charge of +1 their spins differ, with a net moment of 1 μB in r²SCAN, 1 μB in HSE06 and 3 μB in DD-RSH-CAM. At a charge of −2 their spins differ, with a net moment of 0 μB in r²SCAN, 0 μB in HSE06 and 2 μB in DD-RSH-CAM.", "formation_energy_from_the_elements_in_mid_gap": {"about": "The guest comes from its element at 0 K, and any atom that it replaces returns to its own, so no compound limits their chemical potentials. The Fermi level is in the middle of HSE06's gap, and each method has its own lowest charge there. The elements have r²SCAN's structures and magnetic orders in each method, but for weak moments and moves worth under 0.05 eV, and any change that r²SCAN found in a larger supercell is added in each, unless the notes on HSE06 say otherwise. Unless it's noted otherwise, the r²SCAN and rev-vdW-DF2 values are VASP's, shifted by our DFT code's difference from it on single points in r²SCAN. The HSE06 value comes from the same code and supercells as its levels, with no dispersion forces. The rev-vdW-DF2 value comes from single points in VASP on r²SCAN's structures and spins, at each charge within 0.5 eV of the lowest in r²SCAN. HSE06's and rev-vdW-DF2's formation energies haven't been checked against measurements. HSE06's value rests on elemental Pd, and a hybrid is poorly suited to a metal with partly filled d bands.", "r²SCAN": {"program": "VASP, shifted towards our DFT code", "charge": -1, "energy_eV": 10.81}, "HSE06": {"program": "our DFT code", "charge": -1, "energy_eV": 10.69, "by_charge_with_fermi_level_at_valence_band_top_eV": {"+1": 11.04, "0": 11.86, "−1": 14.6, "−2": 19.85, "−3": 27.1, "−4": 34.84}}, "rev-vdW-DF2": {"program": "VASP, shifted towards our DFT code", "charge": -1, "energy_eV": 10.27}, "agreement": {"on_the_sign": "they agree", "spread_eV": 0.54, "spread_as_percent_of_the_mean_size": 5}}, "explaining_quantities": {"about": "These are for the first supercell, and the charges that came out stable, except those whose energy is only an estimate. Each functional relaxes from the last one's structure, and stops once it's predicted to gain under 8 meV more (16 in r²SCAN, after its first step), so distances may be a few hundredths of an Å off its own minimum, or still the last one's. One k-point can split bonds that should be equal, by as much as 6% for a soft centre in a narrow gap, and so a splitting of that size doesn't show a real distortion. A guest's move off its site may be false too. Orbitals are Kohn–Sham ones at the supercell's one k-point, which misses the band edges, and count from that functional's own valence-band top with no correction for the cell's charge, so they aren't transition levels. The nearest atoms needn't all be bonded.", "host_band_edges_on_r²SCAN's_structure_with_the_mean_potentials_aligned": {"r²SCAN": {"valence_band_top_eV": 0.0, "conduction_band_bottom_eV": 6.6}, "HSE06": {"valence_band_top_eV": -0.89, "conduction_band_bottom_eV": 6.9}}, "host_static_permittivity_in_r²SCAN_principal_values": [4.4, 4.4, 4.6], "r²SCAN": {"moments_and_shares": "within VASP's atomic spheres", "nearest_atoms_of_the_replaced_atom_Å": {"O": [1.61, 1.61, 1.62, 1.62]}, "by_charge": {"+2": {"is_settled": false, "nearest_atoms_Å": {"O": [1.84, 1.84, 1.88, 1.89]}, "guest_off_its_site_Å": 0.13, "largest_move_of_a_host_atom_Å": 0.42, "the_cell's_moment_μB": 0, "highest_filled_orbital": {"eV": -0.07, "percent_on_the_guest": 0}, "lowest_empty_orbital": {"eV": 0.17, "percent_on_the_guest": 34}}, "+1": {"is_settled": false, "nearest_atoms_Å": {"O": [1.86, 1.86, 1.91, 1.91]}, "guest_off_its_site_Å": 0.17, "largest_move_of_a_host_atom_Å": 0.43, "the_cell's_moment_μB": 1, "moment_on_the_guest_μB": 0.38, "highest_filled_orbital": {"eV": 0.14, "percent_on_the_guest": 33}, "lowest_empty_orbital": {"eV": 0.94, "percent_on_the_guest": 46}}, "0": {"nearest_atoms_Å": {"O": [1.89, 1.89, 1.94, 1.95]}, "guest_off_its_site_Å": 0.25, "largest_move_of_a_host_atom_Å": 0.67, "the_cell's_moment_μB": 2, "moment_on_the_guest_μB": 0.94, "highest_filled_orbital": {"eV": 0.87, "percent_on_the_guest": 39}, "lowest_empty_orbital": {"eV": 1.71, "percent_on_the_guest": 52}}, "-1": {"nearest_atoms_Å": {"O": [1.94, 1.94, 2.02, 2.02]}, "guest_off_its_site_Å": 0.58, "largest_move_of_a_host_atom_Å": 0.79, "the_cell's_moment_μB": 1, "moment_on_the_guest_μB": 0.62, "highest_filled_orbital": {"eV": 2.08, "percent_on_the_guest": 56}, "lowest_empty_orbital": {"eV": 3.33, "percent_on_the_guest": 68}}, "-2": {"nearest_atoms_Å": {"O": [2.01, 2.01, 2.02, 2.02]}, "guest_off_its_site_Å": 0.06, "largest_move_of_a_host_atom_Å": 1.04, "the_cell's_moment_μB": 0, "highest_filled_orbital": {"eV": 3.45, "percent_on_the_guest": 72}, "lowest_empty_orbital": {"eV": 5.51, "percent_on_the_guest": 67}}, "-3": {"nearest_atoms_Å": {"O": [2.04, 2.06, 2.21], "Si": [2.8]}, "guest_off_its_site_Å": 0.62, "largest_move_of_a_host_atom_Å": 1.47, "the_cell's_moment_μB": 1, "moment_on_the_guest_μB": 0.76, "highest_filled_orbital": {"eV": 4.34, "percent_on_the_guest": 73}, "lowest_empty_orbital": {"eV": 6.0, "percent_on_the_guest": 81}}, "-4": {"nearest_atoms_Å": {"O": [2.06, 2.07, 2.16], "Si": [2.23]}, "guest_off_its_site_Å": 1.28, "largest_move_of_a_host_atom_Å": 2.09, "the_cell's_moment_μB": 0, "highest_filled_orbital": {"eV": 2.7, "percent_on_the_guest": 87}, "lowest_empty_orbital": {"eV": 5.88, "percent_on_the_guest": 58}}}}, "HSE06": {"moments_and_shares": "Hirshfeld's and Voronoi's, in our DFT code", "nearest_atoms_of_the_replaced_atom_Å": {"O": [1.61, 1.61, 1.61, 1.61]}, "by_charge": {"+1": {"nearest_atoms_Å": {"O": [1.82, 1.82, 1.88, 1.88]}, "guest_off_its_site_Å": 0.15, "largest_move_of_a_host_atom_Å": 0.42, "the_cell's_moment_μB": 1, "moment_on_the_guest_μB": 0.35, "highest_filled_orbital": {"eV": -0.01, "percent_on_the_guest": 17}, "lowest_empty_orbital": {"eV": 2.07, "percent_on_the_guest": 38}}, "0": {"nearest_atoms_Å": {"O": [1.86, 1.86, 1.92, 1.92]}, "guest_off_its_site_Å": 0.23, "largest_move_of_a_host_atom_Å": 0.64, "the_cell's_moment_μB": 2, "moment_on_the_guest_μB": 0.99, "highest_filled_orbital": {"eV": 0.77, "percent_on_the_guest": 24}, "lowest_empty_orbital": {"eV": 2.94, "percent_on_the_guest": 47}}, "-1": {"nearest_atoms_Å": {"O": [1.91, 1.91, 1.99, 1.99]}, "guest_off_its_site_Å": 0.56, "largest_move_of_a_host_atom_Å": 0.77, "the_cell's_moment_μB": 1, "moment_on_the_guest_μB": 0.65, "highest_filled_orbital": {"eV": 1.91, "percent_on_the_guest": 40}, "lowest_empty_orbital": {"eV": 4.78, "percent_on_the_guest": 62}}, "-2": {"nearest_atoms_Å": {"O": [2.0, 2.0, 2.01, 2.01]}, "guest_off_its_site_Å": 0.06, "largest_move_of_a_host_atom_Å": 0.99, "the_cell's_moment_μB": 0, "highest_filled_orbital": {"eV": 3.32, "percent_on_the_guest": 57}, "lowest_empty_orbital": {"eV": 7.07, "percent_on_the_guest": 59}}, "-3": {"nearest_atoms_Å": {"O": [2.04, 2.06, 2.21], "Si": [2.85]}, "guest_off_its_site_Å": 0.61, "largest_move_of_a_host_atom_Å": 1.53, "the_cell's_moment_μB": 1, "moment_on_the_guest_μB": 0.79, "highest_filled_orbital": {"eV": 4.46, "percent_on_the_guest": 62}, "lowest_empty_orbital": {"eV": 7.73, "percent_on_the_guest": 65}}, "-4": {"nearest_atoms_Å": {"O": [2.05, 2.07, 2.13], "Si": [2.24]}, "guest_off_its_site_Å": 1.3, "largest_move_of_a_host_atom_Å": 2.11, "the_cell's_moment_μB": 0, "highest_filled_orbital": {"eV": 2.73, "percent_on_the_guest": 71}, "lowest_empty_orbital": {"eV": 7.38, "percent_on_the_guest": 46}}}}, "DD-RSH-CAM": {"moments_and_shares": "Hirshfeld's and Voronoi's, in our DFT code", "nearest_atoms_of_the_replaced_atom_Å": {"O": [1.59, 1.59, 1.59, 1.59]}, "by_charge": {"+1": {"nearest_atoms_Å": {"O": [1.84, 1.85, 1.96, 2.05]}, "guest_off_its_site_Å": 0.23, "largest_move_of_a_host_atom_Å": 0.64, "the_cell's_moment_μB": 3, "moment_on_the_guest_μB": 0.53, "highest_filled_orbital": {"eV": 0.32, "percent_on_the_guest": 16}, "lowest_empty_orbital": {"eV": 5.81, "percent_on_the_guest": 25}}, "0": {"nearest_atoms_Å": {"O": [1.83, 1.83, 1.88, 1.88]}, "guest_off_its_site_Å": 0.2, "largest_move_of_a_host_atom_Å": 0.64, "the_cell's_moment_μB": 2, "moment_on_the_guest_μB": 1.07, "highest_filled_orbital": {"eV": 0.75, "percent_on_the_guest": 14}, "lowest_empty_orbital": {"eV": 6.24, "percent_on_the_guest": 53}}, "-1": {"nearest_atoms_Å": {"O": [1.88, 1.88, 1.96, 1.96]}, "guest_off_its_site_Å": 0.54, "largest_move_of_a_host_atom_Å": 0.78, "the_cell's_moment_μB": 1, "moment_on_the_guest_μB": 0.72, "highest_filled_orbital": {"eV": 1.69, "percent_on_the_guest": 31}, "lowest_empty_orbital": {"eV": 8.33, "percent_on_the_guest": 58}}, "-2": {"nearest_atoms_Å": {"O": [2.03, 2.03, 2.09, 2.09]}, "guest_off_its_site_Å": 0.59, "largest_move_of_a_host_atom_Å": 0.95, "the_cell's_moment_μB": 2, "moment_on_the_guest_μB": 1.62, "highest_filled_orbital": {"eV": 3.37, "percent_on_the_guest": 38}, "lowest_empty_orbital": {"eV": 10.51, "percent_on_the_guest": 77}}, "-3": {"nearest_atoms_Å": {"O": [2.05, 2.07, 2.19], "Si": [2.91]}, "guest_off_its_site_Å": 0.61, "largest_move_of_a_host_atom_Å": 1.79, "the_cell's_moment_μB": 1, "moment_on_the_guest_μB": 0.86, "highest_filled_orbital": {"eV": 4.58, "percent_on_the_guest": 62}, "lowest_empty_orbital": {"eV": 11.39, "percent_on_the_guest": 15}}, "-4": {"nearest_atoms_Å": {"O": [2.05, 2.06, 2.1], "Si": [2.26]}, "guest_off_its_site_Å": 1.31, "largest_move_of_a_host_atom_Å": 2.15, "the_cell's_moment_μB": 0, "highest_filled_orbital": {"eV": 3.2, "percent_on_the_guest": 54}, "lowest_empty_orbital": {"eV": 10.97, "percent_on_the_guest": 42}}}}}, "structure": {"host": {"relaxed_in": "r²SCAN", "relaxed_by": "our DFT code", "cell": {"a": 4.92, "c": 5.416}, "sites": [["Si", "3a", 0.4689, 0, "2/3"], ["O", "6c", 0.1439, 0.7308, 0.5489]], "starting_structure": "a measured one from the Crystallography Open Database"}, "defect_in_r²SCAN": {"supercell_vectors_Å": [[-4.92, -8.521, 0.0], [-9.839, 0.0, 0.0], [0.0, 0.0, -10.832]], "the_16_nearest_atoms_from_the_guest_by_charge_Å": {"+2, not settled": [["O", 0.95, -0.55, 1.48], ["O", 0.9, 0.55, -1.51], ["O", -1.37, 0.97, 0.86], ["O", -1.36, -1.0, -0.85], ["Si", 1.42, -2.12, 1.91], ["Si", 1.41, 2.11, -1.92], ["Si", -1.15, 2.3, 1.88], ["Si", -1.14, -2.32, -1.89], ["O", 0.36, 2.44, 2.38], ["O", 1.39, 3.07, -0.63], ["O", 1.41, -3.07, 0.62], ["O", 0.37, -2.46, -2.39], ["O", -2.07, -1.78, 2.37], ["O", -2.07, 1.77, -2.38], ["O", 0.35, -2.56, 3.01], ["O", 0.35, 2.56, -3.04]], "+1, not settled": [["O", 0.89, -0.49, 1.55], ["O", 0.86, 0.51, -1.56], ["O", -1.38, 0.97, 0.9], ["O", -1.38, -0.98, -0.89], ["Si", 1.37, -2.06, 1.92], ["Si", 1.36, 2.07, -1.93], ["Si", -1.2, 2.29, 1.89], ["Si", -1.19, -2.29, -1.9], ["O", 1.38, -3.03, 0.64], ["O", 1.37, 3.04, -0.64], ["O", 0.32, -2.46, -2.4], ["O", 0.32, 2.47, 2.39], ["O", -2.11, -1.79, 2.37], ["O", -2.11, 1.8, -2.37], ["O", 0.32, -2.55, 3.02], ["O", 0.32, 2.57, -3.04]], "0": [["O", -0.54, -1.75, -0.44], ["O", -0.51, 1.77, 0.43], ["O", 0.89, -0.49, 1.66], ["O", 0.9, 0.49, -1.65], ["Si", 1.64, -1.91, 1.94], ["Si", 1.64, 1.92, -1.94], ["Si", -0.74, -2.53, -1.85], ["Si", -0.73, 2.54, 1.85], ["O", 1.78, -2.86, 0.63], ["O", 1.78, 2.87, -0.63], ["O", -1.75, -1.92, 2.41], ["O", -1.75, 1.93, -2.41], ["O", 0.7, -2.69, -2.56], ["O", -1.74, 1.77, 2.86], ["O", 0.69, 2.7, 2.57], ["O", -1.74, -1.78, -2.88]], "-1": [["O", -0.27, -1.89, -0.36], ["O", -0.27, 1.89, 0.36], ["O", 1.23, -0.41, 1.56], ["O", 1.22, 0.41, -1.56], ["Si", -0.41, -2.57, -1.79], ["Si", -0.41, 2.57, 1.79], ["Si", 1.93, 1.82, -1.86], ["Si", 1.93, -1.81, 1.86], ["O", -1.46, 1.95, -2.45], ["O", -1.46, -1.95, 2.45], ["O", -3.28, 0.75, -1.04], ["O", -3.29, -0.75, 1.04], ["O", 2.15, 2.79, -0.58], ["O", 2.15, -2.79, 0.58], ["O", -1.39, -1.79, -2.84], ["O", -1.39, 1.79, 2.84]], "-2": [["O", 1.45, 0.25, -1.37], ["O", -1.34, -0.62, -1.37], ["O", 1.36, -0.27, 1.47], ["O", -1.44, 0.68, 1.25], ["Si", -1.05, -2.09, -1.88], ["Si", 1.66, 1.76, -1.79], ["Si", -1.09, 2.08, 1.89], ["Si", 1.63, -1.79, 1.85], ["O", 0.47, 2.36, 2.32], ["O", 0.49, -2.45, -2.31], ["O", 1.7, -2.99, 0.73], ["O", 1.76, 2.98, -0.69], ["O", -1.93, -1.92, 2.34], ["O", -1.95, 1.93, -2.32], ["O", 0.57, 2.35, -2.89], ["O", -1.52, -3.38, -0.96]], "-3": [["O", 1.53, -0.15, -1.34], ["O", -1.53, 0.62, 1.23], ["O", 1.25, -0.86, 1.6], ["Si", 1.89, 1.39, -1.53], ["Si", -0.93, 1.78, 2.1], ["O", -1.61, 1.33, -2.14], ["O", -1.18, -2.92, -0.01], ["O", 2.03, 2.49, -0.34], ["O", 0.63, 1.94, 2.58], ["Si", 1.72, -2.28, 2.0], ["O", 0.87, 2.08, -2.69], ["Si", -0.77, -3.08, -1.55], ["O", 0.76, -2.9, -2.05], ["O", -3.63, 0.18, -0.92], ["Si", -3.09, 1.57, -1.54], ["Si", -0.58, 1.8, -3.3]], "-4": [["O", -1.83, 0.6, -0.72], ["O", 1.85, -0.72, 0.6], ["O", -0.38, -1.94, -0.85], ["Si", 0.07, 1.93, 1.12], ["O", -2.74, -1.25, 0.64], ["O", 1.57, 2.28, 1.76], ["O", -0.87, 2.0, 2.49], ["O", -0.41, 3.29, 0.33], ["Si", 2.41, -2.1, 1.08], ["O", 2.07, -0.27, -2.66], ["Si", -3.32, -0.34, -0.65], ["O", -0.88, 1.45, -3.01], ["Si", -0.14, -2.71, -2.19], ["Si", -2.35, 1.53, -2.23], ["O", -1.18, -2.77, 1.98], ["O", 2.53, 2.25, -1.33]]}}}, "notes": {"on all the methods": ["Charges from +2 to −4 were calculated, in a supercell of 72 atoms whose images lie 9.8 Å apart. There, at one mean-value k-point, away from Γ, VASP relaxed 133 defect structures with PBEsol, and then, with r²SCAN, the best at each charge that the defect held. A relaxation stops, often at its first step in the second functional, once it is predicted to gain under 4 meV more in the first or 8 meV in the second (16 after its first step), and that gain is counted. One that runs out of steps may have up to 50 meV left. The size correction (after Kumagai and Oba) uses a static permittivity of 4.4 to 4.6 by axis. Of the structures in PBEsol, 84 began from random distortions, at charges of +2, +1, 0, −1, −2, −3 and −4. Where PBEsol left other forms near the best there, the lowest few were relaxed in r²SCAN too. Last, six in PBEsol began from the best structure of a nearby charge, which led to a lower state at a charge of −4. That stage, with its finds carried to nearby charges, lowered the first supercell's own state by 1.16 eV at −4. Since the first supercell's size can decide between close structures, four more of them, at charges of −3 and −4, were relaxed in r²SCAN in a larger one too. So was one that came of relaxing a winner's structure at a nearby charge in the first supercell, at a charge of −2. For the charge −3 such a structure lies 0.16 eV (2% of HSE06's gap) below the earlier choice there, and 0.11 eV above it in the first supercell. It takes that one's place in both cells. Unless it was supplied later, a structure that was replaced didn't go on to the hybrids, in which it could be the lower. After all that, two more structures were supplied, since other runs of ours suggested a lower state or a further stable charge. At −2 and −3 there were two from a separate search of ours for the same defect, in r²SCAN and HSE06, whose moves of the atoms were copied from a wider supercell. Each was relaxed in r²SCAN in the first supercell and, if it was sound there, in the larger one, which decides. That lowered r²SCAN's own state by 0.14 eV at −2 and 0.13 eV at −3. No such find was supplied at other charges, whose changes in the larger supercell stay as they were.", "Only the nearest neighbours are listed, so longer bonds may be left out.", "Every value leaves out spin–orbit coupling, which in r²SCAN hardly changes the host's gap.", "The host was relaxed with its symmetry kept. On a coarser k-mesh that both codes took, VASP's gap with the supercell's PAW files differs from our DFT code's in HSE06 by −0.005 eV (−0.1%), and in DD-RSH-CAM by −0.001 eV (+0.0%).", "DD-RSH-CAM's share of exact exchange comes from the electronic permittivity in r²SCAN, and wasn't made self-consistent. Fitted to the screening in the random-phase approximation on r²SCAN's bands, its inverse range is 1.42 Å⁻¹.", "The search can still miss a lower structure. In 91 settled defects of a random sample, twelve further random starting structures at each charge that they held lowered the least energy at some Fermi level by over 0.1 eV in 11, in r²SCAN's first supercell. The median of those falls was 0.4 eV (17% of the gap), and the largest 1.9 eV. Counting unstable charges too, 27 of 424 states fell by over 0.1 eV. This record's values include no such further random structures.", "To scale any error here, 0.1 eV is 1.3% of this crystal's gap in HSE06. The tests and other runs of ours that the methods' notes cite mostly used earlier builds of the programs."], "on r²SCAN": ["Aligned by the mean electrostatic potential, HSE06's valence-band top lies 0.89 eV below r²SCAN's, and its conduction-band bottom 0.30 eV above r²SCAN's, whose gap is 6.60 eV with the supercell's settings. Unless it is said below, a deep level stays put while those edges move, so its depth changes by that edge's shift.", "With r²SCAN, VASP also relaxed the states that are stable or nearly so in a larger supercell, of 162 atoms whose images lie 13.8 Å apart, and corrected them likewise. That changed their energies by −0.05 eV at +1, −0.10 eV at 0, −0.07 eV at −1, −0.12 eV at −2, −0.43 eV at −3 and +0.99 eV at −4. One more state was run in that cell, but at a charge of +2, a filled level lies too near an empty one there to be sure that it holds its electrons, so its energy is less sure. The results include those changes, while the structures and the relaxation that follows a capture are the first cell's. Any other charge takes the change of the nearest one that was repeated, or of that one's earlier structure where the larger cell chose another. Counting from the valence-band top, and with the structures that the larger cell chose, the first cell alone gave (+2/+1) at 0.13 eV; (+1/0) at 1.37 eV; (0/−1) at 3.12 eV; (−1/−2) at 5.47 eV; (−2/−4) at 6.83 eV. Not all of that is settled. A still larger cell might move (−2/−3) and (−3/−4) by up to as much again, either way.", "At a charge of −2, it has 4 O at 2.02 Å, where Si had 4 O at 1.61 Å, and 2 O atoms have moved 0.9 to 1.0 Å off their sites. At a charge of −3, with one unpaired electron and 83% of the atoms' spin on one Pd, it has 3 O at 2.04 to 2.21 Å, where Si had 4 O at 1.61 Å (of which 1 O is now 3.15 Å away), and lies 0.6 Å off the site, and one O atom has moved 1.5 Å away from the defect's site. At a charge of −1, with one unpaired electron and 66% of the atoms' spin on one Pd, it has 4 O at 1.94 to 2.02 Å, where Si had 4 O at 1.61 Å, and lies 0.6 Å off the site, and 2 O atoms have moved 0.8 Å away from the defect's site. At a charge of 0, with two unpaired electrons and 51% of the atoms' spin on one Pd, it has 4 O at 1.89 to 1.95 Å, where Si had 4 O at 1.61 Å. At a charge of −4, it has 3 O at 2.06 to 2.16 Å and 1 Si at 2.23 Å, where Si had 4 O at 1.61 Å (of which 1 O is now 3.38 Å away), and lies 1.3 Å off the site, and one O atom has moved 2.1 Å away from the defect's site.", "At a charge of 0 the defect can capture an electron from the conduction-band bottom, which frees 4.65 eV. The atoms then move, by 4.1 amu^½ Å in mass-weighted distance, and give 0.96 eV to phonons, so the emission peaks at 3.69 eV. Of that relaxation, 0.39 eV is the correction for the cell's size, mostly for the ions' polarisation beyond it. The motion and its forces are only those within the cell. By the forces that set off that motion, the phonons' mean energy is 95 meV. That makes the band 0.71 eV wide at half its height in the cold, and 0.73 eV at 300 K. The two states' parabolas cross 3.5 eV up, which is the classical barrier to capture without light. Any error in HSE06's gap passes into these energies. Stiff modes rule the phonons' mean energy, and far softer ones the atoms' motion, so that Huang–Rhys factor can't be trusted. This isn't the light of a transition within Pd's own d or f shells, which wasn't calculated. In our tests of an earlier version of this method in GaN, emission peaks were 0.15 to 0.9 eV too low, or 4 to 26% of its gap.", "At a charge of +2 and 0 at least one starting structure didn't settle, or moved atoms too far out for this cell, and is left out. Where Pd has a partly filled d or f shell, its levels are less sure, since r²SCAN misplaces such a shell. The spin isn't settled, since in the first supercell, with three unpaired electrons the charge of +1 lies only about 0.14 eV higher than with one. At a charge of −4 even the tetrahedra far from the defect turn, though they keep their bonds, so the energy there depends more than usual on the cell's size. The study stops at a charge of −4, though the defect may have room for more electrons. So a level may be missing, and the formation energy too high where the Fermi level is high.", "At a charge of +2 the larger supercell gave no usable energy for its lowest state, so that charge's energy and levels aren't settled. Whether a charge more positive than +1 is stable isn't known, since that turns on an energy that this method can't give.", "These numbers aren't settled, and are only for information. With the Fermi level at the valence-band top, the formation energy came out at 3.34 eV at a charge of +2. Counted from the valence-band top, the runs put the level (+2/+1) at 0.13 eV.", "O₂ is taken as no richer than at 1000 K and 1 bar, and all else is at 0 K. With the Fermi level less than 1.12 eV below the conduction-band bottom its energy is below zero, so it would form until it had pushed the Fermi level back.", "The supercell's shape and volume were held, and the strain around this Pd reaches its images, so the formation energies may be too high or too low.", "The size correction reaches 4.9 eV in the first supercell, so the energy at a charge of −2, −3 and −4 is less sure. The charge −3 is stable by only 0.01 eV, which is within this method's error, so it may not be stable at all. Its structure at a charge of +1 isn't described here, and may differ by bonds that are broken or made. HSE06 often makes so wide a gap too narrow, by a few tenths of an eV or, in the widest, by over 2 eV, so levels may lie further from one edge or both than is given, and one just inside the true gap may be missed. The edges' error also passes into the formation energies of charged states, and of those with a shallow or localised carrier.", "The chemical potentials rest on energies at 0 K in r²SCAN, by our DFT code, of the elements, the host and any competing phases, each relaxed within its symmetry and searched for lower magnetic states in small cells. Those phases were picked from lists of known and predicted crystals by earlier calculations and learned potentials' estimates, so one may have been missed. Unmeasured cells that seem to be only the host with a little of the guest weren't counted."], "on HSE06": ["Our DFT code then relaxed the perfect cell and 15 of the defect's structures in HSE06, on the same lattice. The perfect cell's atoms moved by up to 0.02 Å, which gained 0.04 eV, and the defect's structures were given the same moves beforehand. The valence-band top and the gap of 7.82 eV are HSE06's by our DFT code for the crystal's own cell, whose atoms were relaxed likewise, but on a k-mesh and with its symmetry kept. That widened the gap by 0.03 eV.", "The study in r²SCAN has these doubts. At a charge of +2 the larger supercell gave no usable energy for its lowest state, so that charge's energy and levels aren't settled. Whether a charge more positive than +1 is stable isn't known, since that turns on an energy that this method can't give. The hybrid started only from what was supplied, and from that study's structures and what those became in the other hybrid, so a level beside a charge of +2 isn't settled here either.", "At each structure's end our DFT code searched for a lower electronic state, with the net spin free. The atoms were held in that search, so it can miss a state that is lower only once they have moved. At a charge of +2 the state that counts is that search's, with opposed moments and no net spin, and lies 0.04 eV below the state with no net spin from which the search began, which is part of its gain on relaxing.", "At a charge of +2 the defect was also relaxed from the structure and spin that it has in DD-RSH-CAM, which gave no clearly lower state that it holds tightly. At a charge of +1 the defect was also relaxed from the structure and spin that it has in DD-RSH-CAM, which gave no clearly lower state that it holds tightly. At a charge of −3 the defect was also relaxed from the structure and spin that it has in DD-RSH-CAM, which gave no clearly lower state that it holds tightly. Last, this hybrid relaxed the defect straight from each supplied structure. At −2 and −3 that gave the state that counts, whose gain on relaxing is from there.", "With r²SCAN, VASP also relaxed the states that are stable or nearly so in a larger supercell, of 162 atoms whose images lie 13.8 Å apart, and corrected them likewise. That changed their energies by −0.05 eV at +1, −0.10 eV at 0, −0.07 eV at −1, −0.12 eV at −2, −0.43 eV at −3 and +0.99 eV at −4. One more state was run in that cell, but at a charge of +2, a filled level lies too near an empty one there to be sure that it holds its electrons, so its energy is less sure. HSE06 wasn't run in that cell, and its energies at those charges are given the same changes. A still larger cell might move a level by up to as much again, either way. Any other charge takes the change of the nearest one that was repeated, or of that one's earlier structure where the larger cell chose another.", "As the Fermi level rises through the gap, the defect's charge goes from +1 to 0, then −1, then −2, then −3, then −4. (+1/0) lies 0.82 eV above the valence-band top and 7.01 eV below the conduction-band bottom. (0/−1) lies 2.74 eV above the valence-band top and 5.08 eV below the conduction-band bottom. (−1/−2) lies 5.25 eV above the valence-band top and 2.58 eV below the conduction-band bottom. (−2/−3) lies 7.26 eV above the valence-band top and 0.57 eV below the conduction-band bottom. (−3/−4) lies 7.74 eV above the valence-band top and 0.09 eV below the conduction-band bottom.", "Counting from the valence-band top, the study from r²SCAN's energies, in HSE06's gap of 7.79 eV on r²SCAN's structure, has (+2/+1) at 0.13 eV; (+1/0) at 1.32 eV; (0/−1) at 3.14 eV; (−1/−2) at 5.41 eV; (−2/−3) at 7.39 eV; (−3/−4) at 7.39 eV. Not all of that study's levels are settled.", "At a charge of −2, it has 4 O at 2.01 Å, where Si had 4 O at 1.61 Å, and 2 O atoms have moved 0.9 to 1.0 Å off their sites. At a charge of −1, with one unpaired electron and 64% of the atoms' spin on one Pd, it has 4 O at 1.91 to 1.99 Å, where Si had 4 O at 1.61 Å, and lies 0.6 Å off the site, and 2 O atoms have moved 0.8 Å away from the defect's site. At a charge of −3, with one unpaired electron and 80% of the atoms' spin on one Pd, it has 3 O at 2.04 to 2.21 Å, where Si had 4 O at 1.61 Å (of which 1 O is now 3.19 Å away), and lies 0.6 Å off the site, and one O atom has moved 1.5 Å away from the defect's site. At a charge of 0, with two unpaired electrons and 50% of the atoms' spin on one Pd, it has 4 O at 1.86 to 1.92 Å, where Si had 4 O at 1.61 Å. At a charge of −4, it has 3 O at 2.05 to 2.13 Å and 1 Si at 2.24 Å, where Si had 4 O at 1.61 Å (of which 1 O is now 3.39 Å away), and lies 1.3 Å off the site, and one O atom has moved 2.1 Å away from the defect's site.", "At a charge of +2 it can rearrange, but the best such structure that was found misses being stable by 0.59 eV where it comes nearest: it has 4 O at 1.80 to 1.86 Å, where Si had 4 O at 1.61 Å.", "The defect's own relaxation in HSE06 gained 0.18 eV at +2, 0.05 eV at +1, 0.04 eV at 0, 0.04 eV at −1, 2.95 eV at −2, 2.79 eV at −3 and 0.04 eV at −4.", "At a charge of 0 the defect can capture an electron from the conduction-band bottom, which frees 5.08 eV. The atoms then move, by 4.1 amu^½ Å in mass-weighted distance, and give 1.07 eV to phonons, so the emission peaks at 4.01 eV. Of that relaxation, 0.40 eV is the correction for the cell's size, mostly for the ions' polarisation beyond it. The motion and its forces are only those within the cell. By the forces that set off that motion, the phonons' mean energy is 102 meV. That makes the band 0.78 eV wide at half its height in the cold, and 0.79 eV at 300 K. The two states' parabolas cross 3.8 eV up, which is the classical barrier to capture without light. Any error in HSE06's gap passes into these energies. Stiff modes rule the phonons' mean energy, and far softer ones the atoms' motion, so that Huang–Rhys factor can't be trusted. This isn't the light of a transition within Pd's own d or f shells, which wasn't calculated. This hybrid's light, as it's calculated here, wasn't checked against measurement.", "At a charge of +2 and 0 at least one starting structure didn't settle, or moved atoms too far out for this cell, and is left out. Where Pd has a partly filled d or f shell, its levels are less sure, since its starting structures and spins come mostly from semilocal functionals, and a hybrid too can misplace such a shell. At a charge of −4 even the tetrahedra far from the defect turn, though they keep their bonds, so the energy there depends more than usual on the cell's size. That near the conduction-band bottom, and at so high a charge, (−3/−4) may not lie in the gap at all, given the error of the correction for the cell's size. The study stops at a charge of −4, though the defect may have room for more electrons. So a level may be missing where the Fermi level is high.", "HSE06 often makes so wide a gap too narrow, by a few tenths of an eV or, in the widest, by over 2 eV, so levels may lie further from one edge or both than is given, and one just inside the true gap may be missed."], "on DD-RSH-CAM": ["Our DFT code then relaxed the perfect cell and 14 of the defect's structures in DD-RSH-CAM, on the same lattice. The perfect cell's atoms moved by up to 0.10 Å, which gained 1.10 eV, and the defect's structures were given the same moves beforehand. The valence-band top and the gap of 10.96 eV are DD-RSH-CAM's by our DFT code for the crystal's own cell, whose atoms were relaxed likewise, but on a k-mesh and with its symmetry kept. That widened the gap by 0.13 eV. DD-RSH-CAM's share of exact exchange falls from 100% at short range to 42% at long range, which is the inverse of the crystal's electronic permittivity, and is half way between at 0.3 Å.", "The study in r²SCAN has these doubts. At a charge of +2 the larger supercell gave no usable energy for its lowest state, so that charge's energy and levels aren't settled. Whether a charge more positive than +1 is stable isn't known, since that turns on an energy that this method can't give. The hybrid started only from what was supplied, and from that study's structures and what those became in the other hybrid, so a level beside a charge of +2 isn't settled here either.", "At each structure's end our DFT code searched for a lower electronic state, with the net spin free. The atoms were held in that search, so it can miss a state that is lower only once they have moved. At a charge of +2 it found a state 0.72 eV lower, with a net moment of 0.0 μB, which isn't counted, since the host's atoms take moments in it.", "At a charge of +1 the defect was also relaxed from the structure and spin that it has in HSE06, which gave no clearly lower state that it holds tightly. At a charge of −3 the defect was also relaxed from the structure and spin that it has in HSE06, which gave no clearly lower state that it holds tightly. Last, this hybrid relaxed the defect straight from each supplied structure. At −3 that gave the state that counts, whose gain on relaxing is from there. At −2 that gave no clearly lower state that is counted.", "With r²SCAN, VASP also relaxed the states that are stable or nearly so in a larger supercell, of 162 atoms whose images lie 13.8 Å apart, and corrected them likewise. That changed their energies by −0.05 eV at +1, −0.10 eV at 0, −0.07 eV at −1, −0.12 eV at −2, −0.43 eV at −3 and +0.99 eV at −4. One more state was run in that cell, but at a charge of +2, a filled level lies too near an empty one there to be sure that it holds its electrons, so its energy is less sure. DD-RSH-CAM wasn't run in that cell, and its energies at those charges are given the same changes. A still larger cell might move a level by up to as much again, either way. Any other charge takes the change of the nearest one that was repeated, or of that one's earlier structure where the larger cell chose another. But the hybrid's state takes +0.07 eV at −2 instead, which is r²SCAN's change for another of its structures or spins.", "As the Fermi level rises through the gap, the defect's charge goes from +1 to 0, then −1, then −2, then −3, then −4. (+1/0) lies 2.52 eV above the valence-band top and 8.44 eV below the conduction-band bottom. (0/−1) lies 4.15 eV above the valence-band top and 6.81 eV below the conduction-band bottom. (−1/−2) lies 6.92 eV above the valence-band top and 4.04 eV below the conduction-band bottom. (−2/−3) lies 9.50 eV above the valence-band top and 1.47 eV below the conduction-band bottom. (−3/−4) lies 10.90 eV above the valence-band top and 0.06 eV below the conduction-band bottom.", "Counting from the valence-band top, the study from r²SCAN's energies, in HSE06's gap of 7.8 eV, has (+2/+1) at 0.13 eV; (+1/0) at 1.32 eV; (0/−1) at 3.14 eV; (−1/−2) at 5.41 eV; (−2/−3) at 7.39 eV; (−3/−4) at 7.39 eV. That puts (+2/+1) 7.66 eV, (+1/0) 6.47 eV, (0/−1) 4.65 eV, (−1/−2) 2.38 eV, (−2/−3) 0.41 eV and (−3/−4) 0.41 eV below HSE06's conduction-band bottom. Not all of that study's levels are settled.", "At a charge of −2, with two unpaired electrons and 81% of the atoms' spin on one Pd, it has 4 O at 2.03 to 2.09 Å, where Si had 4 O at 1.59 Å, and lies 0.6 Å off the site, and 2 O atoms have moved 0.9 Å away from the defect's site. At a charge of −1, with one unpaired electron and 70% of the atoms' spin on one Pd, it has 4 O at 1.88 to 1.96 Å, where Si had 4 O at 1.59 Å, and lies 0.5 Å off the site, and 2 O atoms have moved 0.8 Å off their sites. At a charge of −3, with one unpaired electron and 86% of the atoms' spin on one Pd, it has 3 O at 2.05 to 2.19 Å, where Si had 4 O at 1.59 Å (of which 1 O is now 3.30 Å away), and lies 0.6 Å off the site, and one O atom has moved 1.8 Å away from the defect's site. At a charge of 0, with two unpaired electrons and 54% of the atoms' spin on one Pd, it has 4 O at 1.83 to 1.88 Å, where Si had 4 O at 1.59 Å. At a charge of −4, it has 3 O at 2.05 to 2.10 Å and 1 Si at 2.26 Å, where Si had 4 O at 1.59 Å (of which 1 O is now 3.42 Å away), and lies 1.3 Å off the site, and one O atom has moved 2.2 Å away from the defect's site.", "At a charge of +2 it can rearrange, but the best such structure that was found misses being stable by 0.15 eV where it comes nearest: it has 4 O at 1.76 to 1.79 Å, where Si had 4 O at 1.59 Å.", "The defect's own relaxation in DD-RSH-CAM gained 0.53 eV at +2, 0.46 eV at +1, 0.12 eV at 0, 0.14 eV at −1, 0.24 eV at −2, 3.29 eV at −3 and 0.60 eV at −4.", "At a charge of 0 the defect can capture an electron from the conduction-band bottom, which frees 6.81 eV. The atoms then move, by 4.3 amu^½ Å in mass-weighted distance, and give 1.26 eV to phonons, so the emission peaks at 5.56 eV. Of that relaxation, 0.42 eV is the correction for the cell's size, mostly for the ions' polarisation beyond it. The motion and its forces are only those within the cell. By the forces that set off that motion, the phonons' mean energy is 107 meV. That makes the band 0.87 eV wide at half its height in the cold, and 0.88 eV at 300 K. The two states' parabolas cross 6.1 eV up, which is the classical barrier to capture without light. Any error in DD-RSH-CAM's gap passes into these energies. Stiff modes rule the phonons' mean energy, and far softer ones the atoms' motion, so that Huang–Rhys factor can't be trusted. This isn't the light of a transition within Pd's own d or f shells, which wasn't calculated. This hybrid's light, as it's calculated here, wasn't checked against measurement.", "At a charge of +2 and 0 at least one starting structure didn't settle, or moved atoms too far out for this cell, and is left out. Where Pd has a partly filled d or f shell, its levels are less sure, since its starting structures and spins come mostly from semilocal functionals, and a hybrid too can misplace such a shell. At a charge of −3 and −4 even the tetrahedra far from the defect turn, though they keep their bonds, so the energy there depends more than usual on the cell's size. That near the conduction-band bottom, and at so high a charge, (−3/−4) may not lie in the gap at all, given the error of the correction for the cell's size. The study stops at a charge of −4, though the defect may have room for more electrons. So a level may be missing where the Fermi level is high.", "In our tests on oxides of Zn, Cd or main-group metals, DD-RSH-CAM's gap was usually wider than the measured one, in nine of them by 0.7 eV on average. So this gap may be too wide, and levels may lie nearer one edge or both than is given.", "The search can miss holes that are trapped on separate anions, and the hybrid was given a further start for them only where its notes say so, on one choice of atoms. So a state with several holes may lie lower than any here, by some tenths of an eV or more, which would move or add levels on the valence band's side."]}, "run_times": ["HSE06 single point, with a search for lower states, in our DFT code (72 atoms): 142 s on 8 vCPUs (AMD EPYC).", "HSE06 relaxation, with a search for lower states, in our DFT code, 4 runs (72 atoms): 133 to 3,169 s each on 8 vCPUs (AMD EPYC, Intel Xeon).", "HSE06 band edges of the host in our DFT code (9 atoms): 10 s on 16 vCPUs (AMD EPYC).", "HSE06 relaxation of the host's own cell in our DFT code (9 atoms): 19 s on 8 vCPUs (AMD EPYC).", "HSE06 band edges of the host in our DFT code (9 atoms): 29 s on 8 vCPUs (Intel Xeon).", "HSE06 relaxation, with a search for lower states, in our DFT code, 10 runs (72 atoms): 20 to 50 s each on one H200.", "DD-RSH-CAM single point, with a search for lower states, in our DFT code, 2 runs (72 atoms): 212 to 1,390 s each on 8 vCPUs (AMD EPYC, Intel Xeon).", "DD-RSH-CAM relaxation, with a search for lower states, in our DFT code, 5 runs (72 atoms): 233 to 9,716 s each on 8 vCPUs (AMD EPYC, Intel Xeon).", "DD-RSH-CAM band edges of the host in our DFT code (9 atoms): 22 s on 16 vCPUs (AMD EPYC).", "DD-RSH-CAM relaxation of the host's own cell in our DFT code (9 atoms): 56 s on 8 vCPUs (AMD EPYC).", "DD-RSH-CAM band edges of the host in our DFT code (9 atoms): 30 s on 8 vCPUs (AMD EPYC).", "DD-RSH-CAM relaxation, with a search for lower states, in our DFT code, 9 runs (72 atoms): 33 to 106 s each on one H200.", "HSE06 relaxation, with a search for lower states, in our DFT code, 3 runs (72 atoms): 14 to 25 s each on one H100.", "HSE06 single point, with a search for lower states, in our DFT code (72 atoms): 16 s on one H200.", "DD-RSH-CAM relaxation, with a search for lower states, in our DFT code, 3 runs (72 atoms): 26 to 53 s each on one H100.", "HSE06 single point of a reference in our DFT code, 2 runs (1 to 2 atoms): 11 to 21 s each on 8 vCPUs (AMD EPYC).", "r²SCAN single point, with a search for lower states, in our DFT code, 8 runs (72 atoms): 26 to 181 s each on 8 vCPUs (AMD EPYC, AMD EPYC 9755).", "r²SCAN single point of a reference in our DFT code, 2 runs (1 to 2 atoms): 3 s each on 8 vCPUs (AMD EPYC).", "G₀W₀ of the host in our DFT code (9 atoms): 6 s on 16 vCPUs (AMD EPYC).", "G₀W₀ of a doped supercell in our DFT code, 3 runs (72 atoms): 42 to 62 s each on 16 vCPUs (AMD EPYC, Intel Xeon 6975P-C)."]}